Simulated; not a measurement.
{"formula": "CuPdRhSe4", "space_group": "Imma", "property": "band gap", "method": {"name": "HSE06, without phonons or spin–orbit coupling", "program": "dft", "known_error": "In our tests HSE06 closed several narrow gaps, of up to 0.3 eV, and an optical one of 0.75 eV. A zero can also be false where the real crystal has a lower symmetry."}, "notes": ["The calculation keeps the crystal's symmetry, so it could miss a gap that needs orbitals or charges to order, or atoms to pair."], "values": {"band_gap_eV": 0.0}, "structure": {"cell": {"a": 7.329, "b": 7.381, "c": 10.355}, "sites": [["Cu", "4e", 0, 0.25, 0.6277], ["Pd", "4a", 0, 0, 0], ["Rh", "4c", 0.25, 0.25, 0.25], ["Se", "8h", 0, 0.022, 0.2433], ["Se", "8i", 0.2341, 0.25, 0.0103]], "relaxed_in": "r²SCAN", "starting_structure": "a calculated one from the Alexandria database"}, "ground_state": {"method": "r²SCAN", "program": "dft", "energy_above_hull_meV_per_atom": 0, "band_gap_eV": 0.0, "magnetic_order": "none"}, "run_times": {"this_property": ["HSE06 single point with band energies (14 atoms, 4×4×4 k-mesh, bands at 3 k-points): 55 s on 16 vCPUs (AMD EPYC).", "HSE06 single point (14 atoms, 4×4×4 k-mesh): 33 s on 16 vCPUs (AMD EPYC).", "Together these used 23 vCPU-minutes."]}}